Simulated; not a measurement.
{"formula": "ZnInF6", "space_group": "R-3", "property": "band gap", "method": {"name": "HSE06, without phonons or spin–orbit coupling", "program": "dft", "known_error": "We have no test on such magnets, and in our tests on 44 magnetic insulators of 3d metals HSE06 missed the measured gap by 0.7 eV on average."}, "notes": ["The least direct gap is taken within one spin.", "HSE06's band edges were sought on its k-mesh, at points where the ground state's bands lie at or near their edges, and where its own levels pointed to a narrower gap. So a place that symmetry doesn't fix is usually taken from those bands, and is only rough.", "HSE06 with spin–orbit coupling isn't set up here for magnets.", "Spin–orbit coupling, which is left out, may change this gap.", "Coordinates of k are in the reciprocal axes of the conventional cell.", "The remaining notes are on the crystal's structure and ground state.", "Without a U, r²SCAN can turn an insulating oxide or halide with moments into a metal.", "r²SCAN can give a metal moments that are too large, or that the real one lacks, and can choose the wrong order."], "caution": "The crystal's structure or ground state is in some doubt; see the notes after the results.", "values": {"band_gap_eV": 0.82, "gap_type": "indirect", "valence_top_at": "Γ", "conduction_bottom_at": "zone-boundary point k = (0.5, 0, 0.5)", "least_direct_gap_eV": 1.15, "least_direct_gap_at": "near k = (0.3, −0.07, 0.75)", "band_gap_with_spin_orbit_eV": null, "sizes_of_the_largest_moments_within_atomic_spheres_μB": {"Zn": 0.32, "F": 0.17}}, "structure": {"cell": {"a": 5.093, "c": 13.971}, "sites": [["Zn", "3a", 0, 0, 0], ["In", "3b", 0, 0, 0.5], ["F", "18f", 0.0157, 0.3687, 0.7473]], "relaxed_in": "r²SCAN", "starting_structure": "a calculated one from the Alexandria database"}, "ground_state": {"method": "r²SCAN", "program": "dft", "energy_above_hull_meV_per_atom": 79, "band_gap_eV": 0.0, "magnetic_order": "ferromagnetic"}, "notes_on_the_results": {"notes": ["Both edges belong to the minority spin.", "The structure was relaxed as a metal's, since r²SCAN leaves it no gap.", "The remaining notes are on the crystal's structure and ground state.", "A distortion to a lower symmetry strains the crystal by up to 2.8% and shifts atoms by up to 0.03 Å, which is averaged out in the structure that is given."]}, "run_times": {"this_property": ["HSE06 single point with band energies, 3 runs (8 atoms, 180 k-points, spin-polarised): from 39 s (bands at 14 k-points) to 47 s (bands at 10 k-points) on 16 vCPUs (AMD EPYC), summing to 2.2 min."]}}